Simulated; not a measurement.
{"formula": "Cs4PaO5", "space_group": "I4", "property": "Bader charges", "method": {"name": "r²SCAN+rVV10, with Bader's analysis of the density", "program": "our DFT code", "known_error": "In our tests on over 100 crystals, our DFT code's and VASP's mean charges of an element differed by 0.01 e in the median, and by about 0.3 e at most, in perchlorates, where our DFT code's match a calculation with all the electrons."}, "notes": ["A Bader charge is not an oxidation state: in a salt it's usually smaller, and in an alloy it also counts how the atoms share the space.", "Our own script averages the atoms' charges, and gives any maximum of the density on a bond between two like atoms of a non-metal or metalloid to those atoms.", "Electrons between the atoms, as in an electride, count as an atom's unless the density has a maximum there.", "The values leave out spin–orbit coupling.", "The remaining notes are on the crystal's structure and ground state.", "Few compounds of Pa have been made, so a missing competing phase is likelier than usual.", "The ground state's two gaps alone don't show whether spin–orbit coupling has inverted the bands.", "Without a U, r²SCAN+rVV10 can turn an insulating oxide or halide with moments into a metal.", "r²SCAN+rVV10 can give a metal moments that are too large, or that the real one lacks, and can choose the wrong order."], "caution": "The crystal's structure or ground state is in some doubt; see the notes after the results.", "structure": {"cell": {"a": 9.022, "c": 5.859}, "sites": [["Cs", "8c", 0.0919, 0.3046, 0], ["Pa", "2a", 0, 0, 0.4731], ["O", "2a", 0, 0, 0.1108], ["O", "8c", 0.0784, 0.216, 0.5055]], "relaxed_in": "r²SCAN+rVV10", "starting_structure": "a calculated one from the Alexandria database"}, "values": {"mean_charges_e": {"Cs": 0.82, "Pa": 2.81, "O": -1.22}, "mean_basin_volumes_Å3": {"Cs": 33.6, "Pa": 17.9, "O": 17.2}}, "ground_state": {"method": "r²SCAN+rVV10", "program": "our DFT code", "energy_above_hull_meV_per_atom": 38, "magnetic_order": "ferromagnetic", "kind_of_order_is_decided_in_this_method": false}, "notes_on_the_results": {"notes": ["The remaining notes are on the crystal's structure and ground state.", "Another structure of this formula, one built by analogy with a form of K₄UO₅, in space group P-1, lies 33 meV per atom below the crystal.", "The magnetic order is undecided, since the lowest states are too close to rank with confidence."]}, "run_times": {"this_property": ["Our DFT code, r²SCAN+rVV10 single point with Bader charges (10 atoms, 360 k-points, spin-polarised): 68 s on 16 vCPUs (Intel Xeon)."]}}